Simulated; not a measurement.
{"formula": "InNpVCl6", "space_group": "P-31c", "property": "Bader charges", "method": {"name": "r²SCAN+U (U = 1 eV on Np and 1 eV on V), with Bader's analysis of the density", "program": "our DFT code", "known_error": "In our tests on over 100 crystals, our DFT code's and VASP's mean charges of an element differed by 0.01 e in the median, and by about 0.3 e at most, in perchlorates, where our DFT code's match a calculation with all the electrons."}, "notes": ["A Bader charge is not an oxidation state: in a salt it's usually smaller, and in an alloy it also counts how the atoms share the space.", "Our own script averages the atoms' charges, and gives any maximum of the density on a bond between two like atoms of a non-metal or metalloid to those atoms.", "The values leave out spin–orbit coupling.", "The remaining notes are on the crystal's structure and ground state.", "The ground state's moments on neptunium are the spins alone, without the orbital moments that spin–orbit coupling brings. The real moments on neptunium, and their order, may be quite different, or they may vanish.", "In our tests on five chlorides and bromides, the gap in r²SCAN with a U was up to 1.5 eV too narrow.", "r²SCAN+U can choose the wrong magnetic order, or give one to a crystal that really has none."], "caution": "The crystal's structure or ground state is in some doubt; see the notes after the results.", "values": {"mean_charges_e": {"In": 0.85, "Np": 2.12, "V": 1.45, "Cl": -0.74}, "mean_basin_volumes_Å3": {"In": 33.1, "Np": 21.6, "V": 11.5, "Cl": 33.6}}, "structure": {"cell": {"a": 6.864, "c": 13.742}, "sites": [["In", "2b", 0, 0, 0], ["Np", "2c", "1/3", "2/3", 0.25], ["V", "2d", "2/3", "1/3", 0.25], ["Cl", "12i", 0.028, 0.3774, 0.6435]], "relaxed_in": "r²SCAN+U (U = 1 eV on Np and 1 eV on V)", "starting_structure": "a calculated one from the Alexandria database"}, "ground_state": {"method": "r²SCAN+U", "program": "our DFT code", "energy_above_hull_meV_per_atom": 60, "magnetic_order": "antiferromagnetic", "kind_of_order_is_decided_in_this_method": false}, "notes_on_the_results": {"notes": ["The basins leave out 4% of the cell, where the density is under 0.001 electrons per bohr³.", "The remaining notes are on the crystal's structure and ground state.", "The magnetic order is undecided, since the lowest states are too close to rank with confidence.", "The gap depends on the order: in r²SCAN+U and on the same k-points, another state, with a net moment of 1.0 μB per formula unit, has a gap that is 0.10 eV narrower."]}, "run_times": {"this_property": ["Our DFT code, r²SCAN+U single point with Bader charges (18 atoms, 75 k-points, spin-polarised): 71 s on 16 vCPUs (Intel Xeon)."]}}